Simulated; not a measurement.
{"formula": "Rb4VF6", "space_group": "R-3c", "property": "refractive index and optical absorption", "method": {"name": "r²SCAN+U by independent particles, moved to HSE06's gap, without excitons, local fields, phonons or spin–orbit coupling", "program": "dft", "known_error": "We have no test on magnets, and in our tests on 54 other crystals with direct gaps over 1.2 eV, it missed the refractive index measured below the gap by 3% on average."}, "notes": ["In a magnet one shift for all transitions is crude, and those within an ion's own shell, which colour many such crystals, are missing.", "The onsets share the error of HSE06's gap. In our tests on 44 magnetic insulators of 3d metals, HSE06 missed the measured gap, mostly an edge of absorption, by 0.7 eV on average, and was usually too wide.", "The remaining notes are on the crystal's structure and ground state.", "In our tests on five chlorides and bromides, the gap in r²SCAN with a U was up to 1.5 eV too narrow. We have tested no fluoride, whose gap may be several eV too narrow.", "r²SCAN+U can choose the wrong magnetic order, or give one to a crystal that really has none."], "caution": "Some of these results are doubtful; see the notes after them.", "structure": {"cell": {"a": 10.486, "c": 13.283}, "sites": [["Rb", "6a", 0, 0, 0.25], ["Rb", "18e", 0.3646, 0, 0.25], ["V", "6b", 0, 0, 0], ["F", "36f", 0.0207, 0.1734, 0.408]], "relaxed_in": "r²SCAN+U (U = 1 eV on V)", "starting_structure": "a calculated one from the Alexandria database"}, "values": {"refractive_index_at_long_wavelengths": 1.47, "electronic_permittivity": 2.17, "refractive_index_at_589_nm": 1.48, "refractive_index_at_589_nm_by_polarisation": {"across c": 1.48, "along c": 1.49}, "birefringence_at_long_wavelengths": 0.007, "birefringence_at_589_nm": 0.009, "abbe_number": 70, "onset_of_direct_absorption_at_1_per_μm_eV": 4.09, "onset_above_band_gap_eV": 1.34, "onset_of_direct_absorption_at_10_per_μm_eV": 8.25, "direct_absorption_at_589_nm_per_μm": 0, "efficiency_of_an_ideal_solar_cell_0.5_μm_thick_by_direct_absorption_percent": 0.2}, "ground_state": {"method": "r²SCAN+U", "program": "dft", "energy_above_hull_meV_per_atom": 14, "magnetic_order": "antiferromagnetic", "kind_of_order_is_decided_in_this_method": false}, "notes_on_the_results": {"notes": ["Every transition is moved up by 0.85 eV, which makes the least direct gap 2.77 eV, as in HSE06. The band gap in HSE06 is 2.75 eV, and without phonons nothing is absorbed between the two.", "The transition across r²SCAN+U's least direct gap, at Γ, is forbidden or nearly so: its Kane energy 2|p|²/m is under 0.01 eV. No transition at that point up to 3.0 eV higher has a mean Kane energy of 1 eV.", "Direct absorption that is under 1 per μm, but can still matter in a thick piece, begins at the least direct gap of 2.77 eV.", "Some polarisation reaches 1 per μm at 4.02 eV, but from 4.34 to 4.62 eV none does, and only at 4.64 eV do they all. By axis, it is first reached at 4.64 eV across c and 4.02 eV along c. In between, the strongest absorption falls back to 0.40 per μm, at 4.44 eV.", "Up to 10 eV, the mean ε₂, smoothed by 0.1 eV, has a peak of 0.50 at 8.9 eV.", "Sunlight (AM1.5G) offers 3.5 mA/cm² above the band gap of 2.75 eV, of which a film 500 nm thick on a mirror, with no reflection at its front, absorbs 0.1. With only the radiative loss of a perfect absorber with that gap, a film's efficiency would be 0.2%.", "A weaker band lies below the main absorption, and the onset at 1 per μm may be either's.", "The remaining notes are on the crystal's structure and ground state.", "The magnetic order is undecided, since the lowest states are too close to rank with confidence.", "The gap depends on the order: in r²SCAN+U and on the same k-points, another state, with a net moment of 3.0 μB per formula unit, has a gap that is 0.05 eV narrower."]}, "run_times": {"this_property": ["HSE06 single point with band energies (22 atoms, 3×3×3 k-mesh, bands at 3 k-points, spin-polarised): 41 s on 16 vCPUs (AMD EPYC).", "r²SCAN+U single point with independent-particle optics (22 atoms, 108 k-points, 183 bands, k·p interpolation between the k-points, spin-polarised): 1.7 min on 16 vCPUs (Intel Xeon).", "r²SCAN+U single point with independent-particle optics (22 atoms, 108 k-points, 1 k-point for the optics, 45 empty bands, spin-polarised): 23 s on 16 vCPUs (AMD EPYC).", "Together these used 45 vCPU-minutes."]}}